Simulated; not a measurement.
{"formula": "NbSiO4", "space_group": "I4_1/amd", "property": "Bader charges", "method": {"name": "r²SCAN, with Bader's analysis of the density", "program": "our DFT code", "known_error": "In our tests on over 100 crystals, our DFT code's and VASP's mean charges of an element differed by 0.01 e in the median, and by about 0.3 e at most, in perchlorates, where our DFT code's match a calculation with all the electrons."}, "notes": ["A Bader charge is not an oxidation state: in a salt it's usually smaller, and in an alloy it also counts how the atoms share the space.", "Our own script averages the atoms' charges, and gives any maximum of the density on a bond between two like atoms of a non-metal or metalloid to those atoms.", "The remaining notes are on the crystal's structure and ground state.", "r²SCAN can choose the wrong magnetic order, or give one to a crystal that really has none."], "caution": "The crystal's structure or ground state is in some doubt; see the notes after the results.", "structure": {"origin_choice": 2, "cell": {"a": 6.612, "c": 5.861}, "sites": [["Nb", "4a", 0, 0.75, 0.125], ["Si", "4b", 0, 0.25, 0.375], ["O", "16h", 0, 0.0702, 0.1876]], "relaxed_in": "r²SCAN", "starting_structure": "a calculated one from the Alexandria database"}, "values": {"mean_charges_e": {"Nb": 2.59, "Si": 3.32, "O": -1.48}, "mean_basin_volumes_Å3": {"Nb": 10.0, "Si": 2.8, "O": 12.8}}, "ground_state": {"method": "r²SCAN", "program": "our DFT code", "energy_above_hull_meV_per_atom": 101, "magnetic_order": "antiferromagnetic"}, "notes_on_the_results": {"notes": ["The remaining notes are on the crystal's structure and ground state.", "Without a U, the gap in r²SCAN of a compound with moments on an open d shell can be several times too narrow."]}, "run_times": {"this_property": ["Our DFT code, r²SCAN single point with Bader charges (12 atoms, 7×7×7 k-mesh, spin-polarised): 37 s on 4 vCPUs (AMD EPYC)."]}}